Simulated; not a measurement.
{"formula": "K2Au(IO3)5", "space_group": "Cmc2_1", "property": "refractive index and optical absorption", "method": {"name": "r²SCAN by independent particles, moved to HSE06's gap, without excitons, local fields, phonons or spin–orbit coupling", "program": "dft", "known_error": "In our tests on 54 crystals with direct gaps over 1.2 eV, it missed the refractive index measured below the gap by 3% on average, while Abbe numbers were about a quarter too high, and absorption near the edge was often only half the measured."}, "notes": ["Local fields, which are strong in a molecule or a molecular ion, would lower the index most along its bonds, and can halve the birefringence. If p, d or f levels of Au and I form a band edge, spin–orbit coupling mixes them, which can brighten a weak or forbidden transition, though not one that parity forbids.", "The onsets share the error of HSE06's gap. In our tests on 150 semiconductors to which it gave 1 to 4 eV, HSE06 missed the measured gap by 0.3 eV on average, and was up to about 1 eV too narrow in ionic ones.", "Coordinates of k are in the reciprocal axes of the conventional cell.", "The remaining notes are on the crystal's structure and ground state.", "In our tests on compounds of Rh, Ir, Pd, Pt or Au with oxygen or a halogen, the gap in r²SCAN was typically 30 to 50% narrower than HSE06's, which may itself be too wide."], "values": {"refractive_index_at_long_wavelengths": 2.0, "electronic_permittivity": 3.99, "refractive_index_at_589_nm": 2.07, "refractive_index_at_589_nm_by_polarisation": {"along a": 2.19, "along b": 2.08, "along c": 1.94}, "birefringence_at_long_wavelengths": 0.217, "birefringence_at_589_nm": 0.255, "abbe_number": 17, "onset_of_direct_absorption_at_1_per_μm_eV": 3.44, "onset_above_band_gap_eV": 0.1, "onset_of_direct_absorption_at_10_per_μm_eV": 3.49, "direct_absorption_at_589_nm_per_μm": 0, "efficiency_of_an_ideal_solar_cell_0.5_μm_thick_by_direct_absorption_percent": 1.5}, "structure": {"cell": {"a": 11.575, "b": 11.733, "c": 11.542}, "sites": [["K", "8b", 0.2301, 0.2383, 0], ["Au", "4a", 0, 0.0119, 0.1127], ["I", "4a", 0, 0.2388, 0.2763], ["I", "4a", 0, 0.256, 0.7199], ["I", "4a", 0, 0.501, 0.991], ["I", "8b", 0.2433, 0.4831, 0.2432], ["O", "4a", 0, 0.1567, 0.5901], ["O", "4a", 0, 0.1821, 0.122], ["O", "4a", 0, 0.3635, 0.919], ["O", "8b", 0.1169, 0.3422, 0.6643], ["O", "8b", 0.1189, 0.4298, 0.4147], ["O", "8b", 0.1206, 0.1582, 0.3307], ["O", "8b", 0.1454, 0.3931, 0.1623], ["O", "8b", 0.1586, 0.1203, 0.8036], ["O", "8b", 0.1715, 0.0159, 0.1057]], "relaxed_in": "r²SCAN", "starting_structure": "a calculated one from the Materials Project"}, "ground_state": {"method": "r²SCAN", "program": "dft", "energy_above_hull_meV_per_atom": 0, "magnetic_order": "none"}, "notes_on_the_results": {"notes": ["Every transition is moved up by 0.95 eV, which makes the least direct gap 3.44 eV, as in HSE06. The band gap in HSE06 is 3.34 eV, and without phonons nothing is absorbed between the two.", "The transition across r²SCAN's least direct gap, at a point near k = (0, 0.84, 0), is weak: its Kane energy 2|p|²/m is 0.02 eV, as a mean over polarisations (0.07 along a, 0.00 along b and 0.00 along c). The first transition at that point whose mean Kane energy is 1 eV or more lies 1.66 eV higher. But absorption is strong just above that gap, so the transition across the least direct gap doesn't describe the edge.", "Up to 10 eV, the mean ε₂, smoothed by 0.1 eV, has peaks of 1.5 at 3.8 eV, 5.0 at 5.9 eV and 4.4 at 6.9 eV.", "Spin–orbit coupling, which is left out, widens the band gap by 0.05 eV, but hardly changes the least direct one."]}, "run_times": {"this_property": ["HSE06 single point with band energies (46 atoms, 16 k-points, bands at 5 k-points): 1.7 min on 32 vCPUs (Intel Xeon).", "r²SCAN single point with independent-particle optics (46 atoms, 32 k-points, 369 bands, k·p interpolation between the k-points): 58 s on 16 vCPUs (AMD EPYC).", "r²SCAN single point with independent-particle optics (46 atoms, 32 k-points, 1 k-point for the optics, 69 empty bands): 46 s on 16 vCPUs (AMD EPYC).", "Together these used 82 vCPU-minutes."]}}